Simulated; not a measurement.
{"formula": "LiMgVF6", "space_group": "P4_2nm", "property": "Bader charges", "method": {"name": "r²SCAN+U (U = 1 eV on V), with Bader's analysis of the density", "program": "our DFT code", "known_error": "In our tests on over 100 crystals, our DFT code's and VASP's mean charges of an element differed by 0.01 e in the median, and by about 0.3 e at most, in perchlorates, where our DFT code's match a calculation with all the electrons."}, "notes": ["A Bader charge is not an oxidation state: in a salt it's usually smaller, and in an alloy it also counts how the atoms share the space.", "Our own script averages the atoms' charges, and gives any maximum of the density on a bond between two like atoms of a non-metal or metalloid to those atoms.", "The remaining notes are on the crystal's structure and ground state.", "In our tests on five chlorides and bromides, the gap in r²SCAN with a U was up to 1.5 eV too narrow. We have tested no fluoride, whose gap may be several eV too narrow.", "r²SCAN+U can choose the wrong magnetic order, or give one to a crystal that really has none."], "caution": "The crystal's structure or ground state is in some doubt; see the notes after the results.", "values": {"mean_charges_e": {"Li": 0.92, "Mg": 1.8, "V": 2.14, "F": -0.81}, "mean_basin_volumes_Å3": {"Li": 3.0, "Mg": 4.5, "V": 7.8, "F": 13.6}}, "structure": {"cell": {"a": 4.618, "c": 9.098}, "sites": [["Li", "2a", 0, 0, 0], ["Mg", "2a", 0, 0, 0.3339], ["V", "2a", 0, 0, 0.6683], ["F", "4c", 0.1938, 0.1938, 0.504], ["F", "4c", 0.1984, 0.1984, 0.829], ["F", "4c", 0.2043, 0.2043, 0.1709]], "relaxed_in": "r²SCAN+U (U = 1 eV on V)", "starting_structure": "a calculated one from the Alexandria database"}, "ground_state": {"method": "r²SCAN+U", "program": "our DFT code", "energy_above_hull_meV_per_atom": 0, "magnetic_order": "ferromagnetic", "kind_of_order_is_decided_in_this_method": false}, "notes_on_the_results": {"notes": ["The remaining notes are on the crystal's structure and ground state.", "The magnetic order is undecided, since the lowest states are too close to rank with confidence."]}, "run_times": {"this_property": ["Our DFT code, r²SCAN+U single point with Bader charges (18 atoms, 192 k-points, spin-polarised): 69 s on 4 vCPUs (AMD EPYC)."]}}